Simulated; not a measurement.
{"formula": "HfTiRuIr", "space_group": "F-43m", "property": "magnetic ground state among collinear orders", "method": {"name": "r²SCAN", "program": "dft", "known_error": "On metals with no moment on V to Ni or in an f shell in our tests, it told rightly whether a magnet has a net moment or is an antiferromagnet in 4 of 7, gave moments to 7 of 18 that have no magnetic order, and made weak magnets' moments several times too large. Its competing phases and elements may have used any of our builds. Put on one zero, their energies agreed within 0.13 meV per atom in nine of ten, but about one magnetic run in fifty ended in another state."}, "notes": ["The moments are spins alone, and a site's is that within a sphere whose radius is about 0.4 of its atom's shortest bond.", "The values with spin–orbit coupling rest on a further run, with no atom moved and the spins started along c. All the others leave it out.", "The polarisation is averaged over about 0.1 eV.", "The magnetic orders were compared without spin–orbit coupling, which is strong on Ru, and can change which is lowest."], "caution": "Some of these results are doubtful; see the notes after them.", "structure": {"cell": {"a": 6.34}, "sites": [["Hf", "4a", 0, 0, 0], ["Ti", "4b", 0.5, 0.5, 0.5], ["Ru", "4c", 0.25, 0.25, 0.25], ["Ir", "4d", 0.75, 0.75, 0.75]], "relaxed_in": "r²SCAN", "starting_structure": "a calculated one from the Alexandria database"}, "values": {"magnetic_order": "ferromagnetic", "kind_of_order_is_decided_in_this_method": false, "net_moment_μB_per_formula_unit": 0.5, "magnetisation_T": 0.092, "site_moments_μB": {"Hf": -0.03, "Ru": 0.39, "Ir": 0.21}, "spin_polarisation_at_fermi_level_percent": 51, "with_spin_orbit": {"sizes_of_spin_moments_μB": {"Ru": 0.4, "Ir": 0.2}, "net_spin_moment_μB_per_formula_unit": 0.48}, "without_it_on_the_same_k_points": {"sizes_of_spin_moments_μB": {"Ru": 0.39, "Ir": 0.21}, "net_spin_moment_μB_per_formula_unit": 0.49}, "list_of_orders": [{"order": "parallel spins", "energy_meV_per_magnetic_atom": 0}, {"order": "spins opposed in 2/3 of the Ru–Ru pairs at 4.48 Å (0.3 μB on Ru and no moment on Ir)", "energy_meV_per_magnetic_atom": 3.1}, {"order": "no moments", "energy_meV_per_magnetic_atom": 5.1}]}, "ground_state": {"method": "r²SCAN", "program": "dft", "energy_above_hull_meV_per_atom": 99}, "notes_on_the_results": {"notes": ["By their coarse meshes of k-points, the list's energies can be several meV off.", "The magnetic order is undecided, since the lowest states are too close to rank with confidence. One of them has opposed spins and no net moment, and the values are for another. DFT often gives a metal weak moments that the real one lacks, so this one's may not be real.", "This is the lowest state found from seven collinear starts. The list's distances and energies, per Ru or Ir atom, are from rougher runs with fewer k-points, on the structure relaxed from parallel spins. With the full k-points, and relaxed only where that promised a gain, the best other state lies 3.9 meV per Ru or Ir atom higher."]}}